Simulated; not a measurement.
{"formula": "TbB2", "space_group": "P6/mmm", "property": "relaxed structure and ground state", "method": {"name": "HSEsol", "program": "our DFT code", "in_general": "The crystal is relaxed with density functional theory in our DFT code, a plane-wave PAW code, using HSEsol, a hybrid of PBEsol with a quarter of exact exchange at short range, with spin. DFT starts from a learned potential's guess (PET-MAD or PET-OMat) where that lies near the starting structure, and from the starting structure too where the guess goes far. A few collinear magnetic orders are tried wherever a moment survives, and the relaxation keeps the starting symmetry unless such an order lowers it. All this is at 0 K, for perfectly ordered crystals, without zero-point energy, spin–orbit coupling, a Hubbard U or long-range dispersion forces. Here r²SCAN relaxes each crystal first and searches its magnetic orders. HSEsol then relaxes it again on a coarser k-mesh, and its energy is corrected to the usual mesh by the change that r²SCAN shows between the two. In HSE06, where we tested it, that leaves an error of about 2 meV per atom in an insulator, and up to 20 in a metal. Where both functionals give a crystal no moments and a gap of over 0.15 eV, and r²SCAN shows that the coarser mesh displaces its structure, that is corrected in the same way.", "caveats": ["Holding 4f in the core can leave false steps in formation energy against La and Lu, which keep it in the valence. We haven't measured them in HSEsol. A frozen 4f shell overstates the lanthanides' contraction. In our r²SCAN tests against measured cells, insulators' volumes were typically 2% too large with Pr or Nd and 1 to 2% too small with Dy to Tm, against 0.5% too large with Y, La or Lu.", "HSEsol keeps HSE06's screening length, which HSE06's authors chose partly by its agreement with 13 solids' measured band gaps.", "Our PAW files hold the 4f electrons of Tb in the core, as those of a trivalent ion, so its 4f moments and levels are left out unless a method treats that shell by name."]}, "notes": ["Tb is calculated as trivalent, with its 4f electrons held in the core, so their moment and levels are left out. Its PAW file is pslibrary's, regenerated by Quantum ESPRESSO 7.5's atomic code with an added f projector that was set by agreement with VASP.", "Holding 4f in the core can leave false steps in formation energy against La and Lu, which keep it in the valence. We haven't measured them in HSEsol. A frozen 4f shell overstates the lanthanides' contraction. In our r²SCAN tests against measured cells, insulators' volumes were typically 2% too large with Pr or Nd and 1 to 2% too small with Dy to Tm, against 0.5% too large with Y, La or Lu.", "HSEsol began from r²SCAN's result, and ran on a coarser k-mesh. Its energy is corrected to the usual mesh by the change that r²SCAN shows between the two, which in a metal leaves it uncertain by 5 to 20 meV per atom."], "structure": {"cell": {"a": 3.279, "c": 3.861}, "sites": [["Tb", "1a", 0, 0, 0], ["B", "2d", "1/3", "2/3", 0.5]], "relaxed_in": "HSEsol", "starting_structure": "a measured one from the Crystallography Open Database", "before_relaxation": {"space_group": "P6/mmm", "cell": {"a": 3.296, "c": 3.889}, "sites": [["Tb", "1a", 0, 0, 0], ["B", "2d", "1/3", "2/3", 0.5]]}}, "values": {"volume_Å3_per_atom": 11.99, "density_g_per_cm3": 8.34, "formation_energy_eV_per_atom": -0.617, "band_gap_eV": 0.0, "magnetic_order_without_4f_moments": "none"}, "measured": ["Measured at an unlisted temperature: a = 3.296 Å and c = 3.889 Å (High Temperatures-High Pressures 22, 453, 1990; COD 1510844). The relaxed volume is 1.7% smaller."], "notes_on_the_results": {"notes": ["Relaxed TbB₂: space group P6/mmm, 3 atoms in the primitive cell, 11.99 Å³ per atom, 8.34 g/cm³", "Neighbours: Tb has 12 B at 2.70 Å and 6 Tb at 3.28 Å. B has 3 B at 1.89 Å and 6 Tb at 2.70 Å.", "Formation energy: −0.617 eV per atom, from hcp Tb (space group P6_3/mmc, with weak ferromagnetic 5d moments in HSEsol) and α-rhombohedral B (space group R-3m).", "Magnetism: no moments. Tb's 4f moment is left out, since its 4f electrons are held in the core. No lower state with moments came from a search in r²SCAN.", "r²SCAN had relaxed the crystal to 12.29 Å³ per atom.", "Band gap (HSEsol): none, so it is a metal."]}, "run_times": {"this_calculation": ["Our DFT code, r²SCAN single point, 6 runs (3 atoms): from 3 s (294 k-points, spin-polarised) to 5 s (6,800 k-points) on 4 vCPUs (AMD EPYC), summing to 21 s.", "Our DFT code, r²SCAN relaxation, 2 runs (3 atoms, 6 steps): 5 s (1,210 k-points) and 8 s (6,800 k-points) on 4 vCPUs (AMD EPYC).", "Our DFT code, HSEsol relaxation (3 atoms, 800 k-points, 6 steps): 2.2 min on 16 vCPUs (AMD EPYC).", "Together these used 38 vCPU-minutes."]}}